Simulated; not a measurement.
{"formula": "La2RhPt3Zn4", "space_group": "P-4m2", "property": "plasma frequency and Fermi velocity", "method": {"name": "r²SCAN", "program": "The DFT code and BoltzTraP2 26.3.1", "known_error": "In our tests on 28 metals, its plasma frequencies missed the measured ones by 13% in the median and were mostly too high, most of all in the magnets Fe and FeSn, at 1.7 and 2.6 times the measured."}, "notes": ["BoltzTraP2 interpolated the bands from 276 irreducible k-points. The sums over the Fermi surface are at 300 K, without spin–orbit coupling. The plasma frequency is Drude's, unscreened. All electrons are taken to have one mean free path λ, which isn't calculated. Correlations that make electrons heavier are left out."], "structure": {"cell": {"a": 4.291, "c": 10.372}, "sites": [["La", "2g", 0, 0.5, 0.2364], ["Rh", "1a", 0, 0, 0], ["Pt", "1b", 0.5, 0.5, 0], ["Pt", "2g", 0, 0.5, 0.6346], ["Zn", "1c", 0.5, 0.5, 0.5], ["Zn", "1d", 0, 0, 0.5], ["Zn", "2g", 0, 0.5, 0.875]], "relaxed_in": "r²SCAN", "starting_structure": "a calculated one from the Alexandria database"}, "values": {"plasma_frequency_eV": 3.97, "rms_fermi_velocity_1e5_m_per_s": 4.82, "resistivity_times_mean_free_path_1e-16_ohm_m2": 16.2, "lowest_plasma_frequency_eV": 3.38, "highest_plasma_frequency_eV": 4.23, "resistivity_times_mean_free_path_along_best_axis_1e-16_ohm_m2": 14.4, "resistivity_times_mean_free_path_along_worst_axis_1e-16_ohm_m2": 21.7}, "ground_state": {"method": "r²SCAN", "program": "dft", "energy_above_hull_meV_per_atom": 20, "magnetic_order": "none"}, "notes_on_the_results": {"notes": ["The plasma frequency is 4.23 eV in the ab plane and 3.38 along c, with a root mean square of 3.97. On their own k-mesh, these sums have 0.49 states per eV and atom at the Fermi level.", "The resistivity times λ is 14.4 × 10⁻¹⁶ Ω m² in the ab plane and 21.7 along c, with a harmonic mean of 16.2."]}, "run_times": {"this_property": ["r²SCAN single point with band energies (10 atoms, 256 k-points, bands at 50 k-points): 32 s on 4 vCPUs (AMD EPYC).", "r²SCAN single point with band energies, 4 runs (10 atoms, 256 k-points): from 8 s (bands at 126 k-points) to 33 s (bands at 320 k-points) on 16 vCPUs (AMD EPYC), summing to 93 s.", "BoltzTraP2, band interpolation and Boltzmann transport, 3 runs (10 atoms, 9 bands): from 5 s (50 irreducible k-points) to 5 s (276 irreducible k-points) on 4 vCPUs (AMD EPYC), summing to 15 s.", "Together these used 28 vCPU-minutes."]}}